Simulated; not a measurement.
{"formula": "CsLiSeO4", "space_group": "P31c", "property": "band gap", "method": {"name": "HSE06, without phonons or spin–orbit coupling, but for the values that name the coupling", "program": "dft"}, "structure": {"cell": {"a": 5.565, "c": 9.365}, "sites": [["Cs", "2a", 0, 0, 0], ["Li", "2b", "1/3", "2/3", 0.1808], ["Se", "2b", "1/3", "2/3", 0.7941], ["O", "2b", "1/3", "2/3", 0.9697], ["O", "6c", 0.0347, 0.411, 0.7374]], "relaxed_in": "r²SCAN", "starting_structure": "a calculated one, made by putting other elements into a structure from the Materials Project or the Crystallography Open Database and relaxing it with the learned potential PET-OMat"}, "values": {"band_gap_eV": 6.15, "gap_type": "direct", "valence_top_at": "Γ", "conduction_bottom_at": "Γ", "least_direct_gap_eV": 6.15, "band_gap_with_spin_orbit_eV": 6.14}, "ground_state": {"method": "r²SCAN", "program": "dft", "energy_above_hull_meV_per_atom": 0, "band_gap_eV": 4.89, "magnetic_order": "none"}, "notes_on_the_results": {"notes": ["The gap with spin–orbit coupling is HSE06's, less the 0.01 eV that the coupling takes from the gap in r²SCAN on this structure."], "on_the_method": {"known_error": "In our tests on 19 crystals other than halides to which it gave over 6 eV, HSE06 missed the measured gap, mostly an edge of absorption, by 0.65 eV on average, and was usually too narrow."}}, "run_times": {"this_property": ["HSE06 single point (14 atoms, 32 k-points): 10 s on 16 vCPUs (AMD EPYC).", "r²SCAN+SOC single point with band energies (14 atoms, 48 k-points, with a search for the band edges over many further k-points): 27 s on 16 vCPUs (Intel Xeon).", "Together these used 9.9 vCPU-minutes.", "Of these, the runs added for a study of the band edges with spin–orbit coupling (methods run: r²SCAN+SOC) used 7.2 vCPU-minutes.", "A calculation may also rest on runs that weren't added for it."]}}